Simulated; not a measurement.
{"formula": "CuGeO3", "space_group": "Pmma", "property": "shifts of the vibrations at Γ with pressure", "method": {"name": "harmonic modes at Γ, from force constants by displacements in r²SCAN+rVV10, in cells with 2% less and more volume, with the shape and atoms relaxed, in the same magnetic order", "program": "Our DFT code, with our own scripts for the modes and their slopes", "known_error": "We haven't tested a magnet's slopes against measurement, but in 14 insulators without moments, half of 62 measured slopes, all under 10 cm⁻¹ per GPa, were met within 0.4."}, "notes": ["A Grüneisen parameter is −d ln ν/d ln V, and a slope is that times the frequency over the bulk modulus, both at zero pressure and 0 K.", "In our tests, two codes' Grüneisen parameters differed by up to 0.15 for lines above 170 cm⁻¹, and mostly by up to 0.4 for those from 90 to 150, and none under 90 was compared. For a line near 90 cm⁻¹ that pressure softens fast, they were −5.9 and −4.4.", "Polar modes are taken at their transverse frequencies.", "The remaining notes are on the crystal's structure and ground state.", "Without a U, the gap in r²SCAN+rVV10 of a compound with moments on an open d shell can be several times too narrow.", "r²SCAN+rVV10 can choose the wrong magnetic order, or give one to a crystal that really has none."], "values": {"highest_mode_slope_cm-1_per_GPa": 0.4, "highest_mode_gruneisen_parameter": 0.02, "least_gruneisen_parameter_of_modes_from_50_cm-1": -1.02, "modes": [{"frequency_cm-1": 58, "symmetry": "B3u", "allowed_in": "infrared", "gruneisen_parameter": 6.5, "slope_cm-1_per_GPa": 7.9, "kinetic_energy_and_motion": "Cu 62%, O 29%"}, {"frequency_cm-1": 97, "symmetry": "Au", "allowed_in": "neither Raman nor infrared", "gruneisen_parameter": 0.1, "slope_cm-1_per_GPa": 0.2, "kinetic_energy_and_motion": "Cu 73%, O 27%"}, {"frequency_cm-1": 109, "symmetry": "B2g", "allowed_in": "Raman", "gruneisen_parameter": 1.3, "slope_cm-1_per_GPa": 2.9, "kinetic_energy_and_motion": "O 58%, Ge 42%"}, {"frequency_cm-1": 112, "symmetry": "B3g", "allowed_in": "Raman", "gruneisen_parameter": 1.0, "slope_cm-1_per_GPa": 2.4, "kinetic_energy_and_motion": "Ge 82%, O 18%"}, {"frequency_cm-1": 129, "symmetry": "B1u", "allowed_in": "infrared", "gruneisen_parameter": 1.0, "slope_cm-1_per_GPa": 2.7, "kinetic_energy_and_motion": "Cu 86%"}, {"frequency_cm-1": 161, "symmetry": "B2u", "allowed_in": "infrared", "gruneisen_parameter": 0.2, "slope_cm-1_per_GPa": 0.8, "kinetic_energy_and_motion": "Ge 44%, Cu 41%, O 15%"}, {"frequency_cm-1": 183, "symmetry": "Ag", "allowed_in": "Raman", "gruneisen_parameter": 0.47, "slope_cm-1_per_GPa": 1.8, "kinetic_energy_and_motion": "Ge 74%, O 26%"}, {"frequency_cm-1": 200, "symmetry": "B3u", "allowed_in": "infrared", "gruneisen_parameter": -1.02, "slope_cm-1_per_GPa": -4.2, "kinetic_energy_and_motion": "O 53%, Cu 43%"}, {"frequency_cm-1": 230, "symmetry": "B2g", "allowed_in": "Raman", "gruneisen_parameter": 1.72, "slope_cm-1_per_GPa": 8.2, "kinetic_energy_and_motion": "O 82%, Ge 18%"}, {"frequency_cm-1": 281, "symmetry": "B3u", "allowed_in": "infrared", "gruneisen_parameter": 1.2, "slope_cm-1_per_GPa": 7.0, "kinetic_energy_and_motion": "O 75%, Cu 23%"}, {"frequency_cm-1": 289, "symmetry": "B1u", "allowed_in": "infrared", "gruneisen_parameter": 0.16, "slope_cm-1_per_GPa": 1.0, "kinetic_energy_and_motion": "O 40%, Cu 35%, Ge 25%"}, {"frequency_cm-1": 318, "symmetry": "B1u", "allowed_in": "infrared", "gruneisen_parameter": 0.65, "slope_cm-1_per_GPa": 4.3, "kinetic_energy_and_motion": "O 58%, Cu 41%"}, {"frequency_cm-1": 329, "symmetry": "Ag", "allowed_in": "Raman", "gruneisen_parameter": 1.88, "slope_cm-1_per_GPa": 12.8, "kinetic_energy_and_motion": "O 100%"}, {"frequency_cm-1": 359, "symmetry": "B3u", "allowed_in": "infrared", "gruneisen_parameter": -0.39, "slope_cm-1_per_GPa": -2.9, "kinetic_energy_and_motion": "Cu 36%, Ge 35%, O 29%"}, {"frequency_cm-1": 386, "symmetry": "B1g", "allowed_in": "Raman", "gruneisen_parameter": -0.06, "slope_cm-1_per_GPa": -0.5, "kinetic_energy_and_motion": "O 100%"}, {"frequency_cm-1": 409, "symmetry": "B3g", "allowed_in": "Raman", "gruneisen_parameter": 0.0, "slope_cm-1_per_GPa": 0.0, "kinetic_energy_and_motion": "O 97%"}, {"frequency_cm-1": 418, "symmetry": "B2g", "allowed_in": "Raman", "gruneisen_parameter": 0.64, "slope_cm-1_per_GPa": 5.6, "kinetic_energy_and_motion": "O 74%, Ge 26%"}, {"frequency_cm-1": 525, "symmetry": "Au", "allowed_in": "neither Raman nor infrared", "gruneisen_parameter": 0.17, "slope_cm-1_per_GPa": 1.8, "kinetic_energy_and_motion": "O 73%, Cu 27%"}, {"frequency_cm-1": 532, "symmetry": "B2u", "allowed_in": "infrared", "gruneisen_parameter": 0.15, "slope_cm-1_per_GPa": 1.7, "kinetic_energy_and_motion": "O 73%, Cu 25%"}, {"frequency_cm-1": 587, "symmetry": "Ag", "allowed_in": "Raman", "gruneisen_parameter": 0.06, "slope_cm-1_per_GPa": 0.7, "kinetic_energy_and_motion": "O 80%, Ge 20%; stretches Ge–O"}, {"frequency_cm-1": 596, "symmetry": "B1u", "allowed_in": "infrared", "gruneisen_parameter": 0.13, "slope_cm-1_per_GPa": 1.6, "kinetic_energy_and_motion": "O 79%, Ge 19%; stretches Ge–O"}, {"frequency_cm-1": 714, "symmetry": "B3g", "allowed_in": "Raman", "gruneisen_parameter": 0.18, "slope_cm-1_per_GPa": 2.7, "kinetic_energy_and_motion": "O 85%; stretches Ge–O"}, {"frequency_cm-1": 716, "symmetry": "B2u", "allowed_in": "infrared", "gruneisen_parameter": 0.2, "slope_cm-1_per_GPa": 3.0, "kinetic_energy_and_motion": "O 86%; stretches Ge–O"}, {"frequency_cm-1": 744, "symmetry": "B3u", "allowed_in": "infrared", "gruneisen_parameter": 0.14, "slope_cm-1_per_GPa": 2.2, "kinetic_energy_and_motion": "O 86%; stretches Ge–O"}, {"frequency_cm-1": 805, "symmetry": "B1u", "allowed_in": "infrared", "gruneisen_parameter": 0.13, "slope_cm-1_per_GPa": 2.1, "kinetic_energy_and_motion": "O 90%; stretches Ge–O"}, {"frequency_cm-1": 832, "symmetry": "Ag", "allowed_in": "Raman", "gruneisen_parameter": 0.08, "slope_cm-1_per_GPa": 1.4, "kinetic_energy_and_motion": "O 94%; stretches Ge–O"}, {"frequency_cm-1": 853, "symmetry": "B2g", "allowed_in": "Raman", "gruneisen_parameter": 0.02, "slope_cm-1_per_GPa": 0.4, "kinetic_energy_and_motion": "O 86%; stretches Ge–O"}], "bulk_modulus_GPa": 48, "percent_change_of_axes_for_1_percent_of_volume": {"a": 0.84, "b": 0.04, "c": 0.12}}, "measured": ["The measured highest Raman-active phonon that isn't an LO mode is 880 cm⁻¹, at room temperature, by Raman spectroscopy, on a powder (Meibohm et al., arXiv:0903.3901, 2009).", "A measured frequency includes anharmonicity, which a harmonic one leaves out, and a mode that the measurement doesn't see can lie higher.", "Measured: bulk modulus 40 GPa (energy-dispersive synchrotron X-ray diffraction).", "Measured: bulk modulus 40 GPa."], "structure": {"cell": {"a": 8.23, "b": 2.947, "c": 4.819}, "sites": [["Cu", "2a", 0, 0, 0], ["Ge", "2f", 0.25, 0.5, 0.4337], ["O", "2e", 0.25, 0, 0.6403], ["O", "4j", 0.0776, 0.5, 0.2222]], "relaxed_in": "r²SCAN+rVV10", "starting_structure": "a measured one from the Crystallography Open Database"}, "ground_state": {"method": "r²SCAN+rVV10", "program": "our DFT code", "energy_above_hull_meV_per_atom": 61, "magnetic_order": "antiferromagnetic"}, "notes_on_the_results": {"notes": ["A separate calculation of its harmonic spectrum, by frozen waves, found no imaginary mode at its own wavevectors.", "The remaining notes are on the crystal's structure and ground state.", "An estimate puts this formula's other structure higher. It rests on a stored DFT result in VASP's r²SCAN+rVV10, shifted by a fit to the scale of our DFT code's r²SCAN+rVV10. Only the shift depends on a structure that a learned potential relaxed."]}, "run_times": {"this_property": ["Our DFT code, r²SCAN+rVV10 relaxation in a fixed cell, 6 runs (20 atoms, 180 k-points, spin-polarised): from 20 s (1 step) to 47 s (5 steps) on 16 vCPUs (AMD EPYC), summing to 2.8 min.", "Our DFT code, r²SCAN+rVV10 finite-difference Γ-point phonons with their ground state, 3 runs (20 atoms, 72 k-points, spin-polarised): 23 to 29 min each on 16 vCPUs (AMD EPYC), summing to 78 min.", "Together these used 22 vCPU-hours."]}}